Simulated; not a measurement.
{"material": "BaHf₀.₅Ti₀.₅O₃/PbZrO₃ on BaSnO₃(001)", "family": "junctions of perovskite oxides", "design": {"substrate": "BaSnO3", "face": "001", "first": "BaHf0.5Ti0.5O3", "second": "PbZrO3"}, "junction": "BaHf₀.₅Ti₀.₅O₃/PbZrO₃ on BaSnO₃(001)", "structure": "perovskite", "substrate": "BaSnO₃", "face": "(001)", "method": {"program": "dft", "version": "0.2.0 for most permittivities and relaxations of superlattices", "settings": "PAW at 520 eV. Each layer is relaxed in r²SCAN as a strained bulk crystal. Its band edges are those of a dielectric-dependent hybrid, which is PBE0 with its share of exact exchange set once to the inverse of the layer's electronic permittivity in r²SCAN. r²SCAN adds the shifts from a finer k-mesh and from spin–orbit coupling. The potentials at the atoms of an r²SCAN superlattice line up the two layers, whose middles are held while the interfaces relax, and the barriers are the mean of its two interfaces'."}, "check_against_measurements": {"summary": "The barrier for holes was compared with five measured junctions (Schafranek et al., 2011; Treske et al., 2015; Baniecki et al., 2017; Kim et al., 2019; Hoffmann et al., 2026), which are too few for a verdict. Two of the five are photoemission values that their authors think 0.3 and 0.4 eV too small, and two more junctions were left out since laboratories disagree. Its mean error was 0.58 eV in a value, more than the measured values' mean size of 0.34 eV, and 0.43 eV in a change between two junctions, which beats predicting no change (0.73 eV) only through one of the five. Two barriers calculated as 1.1 eV were measured as 0.16 and 0.30 eV, and one calculated as −0.54 eV as 0.15 eV. HSE06, which hadn't been chosen beforehand, did better on the same five, with 0.37 eV in a value and 0.16 eV in a change. The barrier for electrons did worse than predicting no change, with a mean error of 1.2 eV on six junctions, whose values were derived from valence offsets and gaps, or from tunnelling fits that their authors call underestimates (Kim et al., 2017 and 2019; Cho et al., 2021). Alloys and the gaps are unchecked.", "properties": {"barrier for holes": {"bar": "missed, with too few cases, an error in a change of 0.43 eV, against a bar of 0.35 and 0.73 for predicting no change, and an error in a value of 0.58 eV, against a bar of 0.17", "least_change_taken_as_resolved": "0.75 eV"}}, "failed": {"barrier for electrons": "an error in a change of 0.83 eV, against a bar of 0.13 and 0.27 for predicting no change"}}, "warnings": "An alloy is one small ordered cell, the interfaces are undoped, and the atoms don't vibrate. Whether a layer could be grown, or would relax its strain, separate or take another structure, is untested. Each bulk layer keeps a centre of inversion, so a ferroelectric is calculated unpolarised. The superlattice's free planes can polarise. In five junctions with a titanate, barring their moves in the plane changed the r²SCAN line-up by up to 0.05 eV. Relaxed in the DFT code's r²SCAN, eleven alloys' lattice constants lay from 0.1% below to 0.8% above the interpolated ones, so an alloy's strains can be out by that much. Two B cations in equal amounts are in rock-salt order, whose gap may be far from a random alloy's. The layers share an AO plane at one interface and a BO₂ plane at the other, and the barriers are the mean of the two. Those planes leave no charge even where the cations' valences differ, so any electron gas is left out.", "definitions": "The barrier for electrons is the second layer's conduction edge less the first's, and that for holes is the first's valence edge less the second's. Of the four methods, the last is the result, and the only one that the check against measurements speaks of. The substrate only sets the lattice in the plane. Strain is positive under tension, against a lattice that in an alloy is interpolated linearly between calculated ones.", "barriers_from_the_first_layer_into_the_second_eV": {"r²SCAN": {"electrons": 0.815, "holes": -0.463}, "HSE06": {"electrons": 0.581, "holes": -0.735}, "dielectric-dependent hybrid": {"electrons": 0.518, "holes": -0.817}, "that hybrid with spin–orbit coupling": {"electrons": 0.193, "holes": -0.805}}, "calculated_alignment": "staggered (type II)", "layers": [{"material": "BaHf₀.₅Ti₀.₅O₃", "is_an_ordered_model_of_an_alloy": true, "strains_along_the_cell_vectors_in_the_plane_percent": [1.11, 1.11], "principal_strains_in_the_plane_percent": [1.11, 1.11], "strain_along_the_growth_percent": -0.81, "mean_bonds_A": {"Hf–O": 2.103, "Ti–O": 2.001}, "mean_B_O_B_angles_degrees": {"in the plane": 180.0, "across the plane": 179.9}, "electronic_permittivity_r2scan": 5.04, "share_of_exact_exchange": 0.198, "orbitals_of_the_edges_r2scan": {"valence": {"O 2p": 0.999}, "conduction": {"O 2p": 0.022, "Hf 5d": 0.242, "Ti 3d": 0.734}}, "gap_eV": {"r²SCAN": 2.791, "HSE06": 3.885, "dielectric-dependent hybrid": 4.15, "that hybrid with spin–orbit coupling": 4.133}, "structure_before_relaxing_A": {"symbols": ["O", "O", "O", "O", "O", "O", "O", "O", "O", "O", "O", "O", "Hf", "Ti", "Ti", "Hf", "Ba", "Ba", "Ba", "Ba"], "cell": [[5.842, 0.0, 0.0], [0.0, 5.842, 0.0], [0.0, 0.0, 8.117173]], "positions": [[1.31445, 1.60655, -0.202937], [4.23545, 1.31445, 0.202937], [1.60655, 4.52755, -0.202937], [4.52755, 4.23545, 0.202937], [0.292088, 0.0, 2.029293], [2.628912, 2.921, 2.029293], [1.31445, 1.60655, 4.261524], [4.23545, 1.31445, 3.855649], [1.60655, 4.52755, 4.261524], [4.52755, 4.23545, 3.855649], [-0.292088, 0.0, 6.08788], [3.213088, 2.921, 6.08788], [0.0, 0.0, 0.0], [2.921, 2.921, 0.0], [0.0, 0.0, 4.058586], [2.921, 2.921, 4.058586], [2.921, 0.0, 2.029293], [0.0, 2.921, 2.029293], [2.921, 0.0, 6.08788], [0.0, 2.921, 6.08788]]}, "structure_after_relaxing_A": {"symbols": ["O", "O", "O", "O", "O", "O", "O", "O", "O", "O", "O", "O", "Hf", "Ti", "Ti", "Hf", "Ba", "Ba", "Ba", "Ba"], "cell": [[5.842, 0.0, 0.0], [0.0, 5.842, 0.0], [-0.000125, 0.0, 8.104632]], "positions": [[1.494225, 1.494076, 8.104005], [4.347945, 1.494313, 0.000611], [1.49393, 4.347687, 8.104021], [4.34765, 4.347924, 0.000627], [0.000912, 2.9e-05, 2.084003], [2.920025, 2.921029, 1.968313], [1.426882, 1.426687, 4.052927], [4.415288, 1.426924, 4.051689], [1.426587, 4.415076, 4.052943], [4.414992, 4.415313, 4.051705], [5.840963, -2.9e-05, 6.020629], [2.921849, 2.920971, 6.136319], [0.0, -0.0, -0.0], [2.921, 2.921, -0.0], [-6.3e-05, -0.0, 4.052316], [2.920937, 2.921, 4.052316], [2.920951, -2.3e-05, 2.026164], [-1.4e-05, 2.920977, 2.026152], [2.920924, 2.3e-05, 6.078468], [-0.000112, 2.921023, 6.07848]]}}, {"material": "PbZrO₃", "is_an_ordered_model_of_an_alloy": false, "strains_along_the_cell_vectors_in_the_plane_percent": [-0.07, -0.07], "principal_strains_in_the_plane_percent": [-0.07, -0.07], "strain_along_the_growth_percent": -0.04, "mean_bonds_A": {"Zr–O": 2.107}, "mean_B_O_B_angles_degrees": {"in the plane": 157.2, "across the plane": 157.5}, "electronic_permittivity_r2scan": 5.93, "share_of_exact_exchange": 0.169, "orbitals_of_the_edges_r2scan": {"valence": {"O 2p": 0.764, "Pb 6s": 0.227, "Pb 6p": 0.005}, "conduction": {"O 2s": 0.128, "O 2p": 0.054, "Zr 4s": 0.01, "Zr 5s": 0.012, "Zr 4d": 0.199, "Pb 6p": 0.596}}, "gap_eV": {"r²SCAN": 3.143, "HSE06": 3.731, "dielectric-dependent hybrid": 3.851, "that hybrid with spin–orbit coupling": 3.521}, "structure_before_relaxing_A": {"symbols": ["O", "O", "O", "O", "O", "O", "O", "O", "O", "O", "O", "O", "Zr", "Zr", "Zr", "Zr", "Pb", "Pb", "Pb", "Pb"], "cell": [[5.842, 0.0, 0.0], [0.0, 5.842, 0.0], [0.0, 0.0, 8.270396]], "positions": [[1.31445, 1.60655, -0.206772], [4.23545, 1.31445, 0.206772], [1.60655, 4.52755, -0.206772], [4.52755, 4.23545, 0.206772], [0.292083, 0.0, 2.067599], [2.628917, 2.921, 2.067599], [1.31445, 1.60655, 4.34197], [4.23545, 1.31445, 3.928426], [1.60655, 4.52755, 4.34197], [4.52755, 4.23545, 3.928426], [-0.292083, 0.0, 6.202797], [3.213083, 2.921, 6.202797], [0.0, 0.0, 0.0], [2.921, 2.921, 0.0], [0.0, 0.0, 4.135198], [2.921, 2.921, 4.135198], [2.921, 0.0, 2.067599], [0.0, 2.921, 2.067599], [2.921, 0.0, 6.202797], [0.0, 2.921, 6.202797]]}, "structure_after_relaxing_A": {"symbols": ["O", "O", "O", "O", "O", "O", "O", "O", "O", "O", "O", "O", "Zr", "Zr", "Zr", "Zr", "Pb", "Pb", "Pb", "Pb"], "cell": [[5.842, 0.0, 0.0], [0.0, 5.842, 0.0], [0.0, 0.0, 8.26385]], "positions": [[1.262907, 1.655976, 7.954546], [4.183907, 1.265024, 0.309303], [1.658093, 4.576976, 7.954546], [4.579093, 4.186024, 0.309303], [0.408016, 0.047808, 2.065962], [2.512984, 2.968808, 2.065962], [1.262907, 1.655976, 4.441228], [4.183907, 1.265024, 3.822622], [1.658093, 4.576976, 4.441228], [4.579093, 4.186024, 3.822622], [5.433984, -0.047808, 6.197887], [3.329016, 2.873192, 6.197887], [0.0, -0.0, -0.0], [2.921, 2.921, -0.0], [0.0, -0.0, 4.131925], [2.921, 2.921, 4.131925], [2.961303, -0.076119, 2.065962], [-0.040303, 2.844881, 2.065962], [2.880697, 0.076119, 6.197887], [0.040303, 2.997119, 6.197887]]}}], "superlattice": {"thicknesses_A": {"BaHf₀.₅Ti₀.₅O₃": 22.3, "PbZrO₃": 26.9}, "atoms_held": [1, 3, 6, 8, 11, 14, 17, 20, 23, 26, 29, 31, 34, 36, 39, 42, 45, 48, 51, 53, 56, 59, 63, 66, 70, 73, 76, 79, 82, 85, 89, 92, 95, 98, 102, 105, 108, 111, 115, 118], "structure_before_relaxing_A": {"symbols": ["O", "O", "O", "O", "O", "O", "O", "O", "O", "O", "O", "O", "O", "O", "O", "O", "O", "O", "O", "O", "O", "O", "O", "O", "O", "O", "O", "O", "O", "O", "O", "O", "O", "Hf", "Hf", "Hf", "Ti", "Ti", "Ti", "Ti", "Ti", "Hf", "Hf", "Hf", "Ba", "Ba", "Ba", "Ba", "Ba", "Ba", "Ba", "Ba", "Ba", "Ba", "Ba", "O", "O", "O", "O", "O", "O", "O", "O", "O", "O", "O", "O", "O", "O", "O", "O", "O", "O", "O", "O", "O", "O", "O", "O", "O", "O", "O", "O", "O", "O", "O", "O", "O", "O", "O", "O", "O", "O", "O", "Zr", "Zr", "Zr", "Zr", "Zr", "Zr", "Zr", "Zr", "Zr", "Zr", "Zr", "Zr", "Zr", "Pb", "Pb", "Pb", "Pb", "Pb", "Pb", "Pb", "Pb", "Pb", "Pb", "Pb", "Pb", "Pb"], "cell": [[5.842, 0.0, 0.0], [0.0, 5.842, 0.0], [-0.000344, 0.0, 49.14525]], "positions": [[1.494006, 1.494076, 49.144624], [1.494225, 1.494076, 8.104005], [1.4941, 1.494076, 16.208637], [4.34782, 1.494313, 8.105243], [4.347695, 1.494313, 16.209875], [1.493711, 4.347687, 49.14464], [1.49393, 4.347687, 8.104021], [1.493805, 4.347687, 16.208653], [4.347525, 4.347924, 8.105259], [4.3474, 4.347924, 16.209891], [0.000912, 2.9e-05, 2.084003], [0.000787, 2.9e-05, 10.188635], [0.000662, 2.9e-05, 18.293267], [2.920025, 2.921029, 1.968313], [2.9199, 2.921029, 10.072945], [2.919775, 2.921029, 18.177577], [1.426882, 1.426687, 4.052927], [1.426757, 1.426687, 12.157559], [1.426632, 1.426687, 20.262191], [4.415288, 1.426924, 4.051689], [4.415163, 1.426924, 12.156321], [4.415038, 1.426924, 20.260953], [1.426587, 4.415076, 4.052943], [1.426462, 4.415076, 12.157575], [1.426337, 4.415076, 20.262207], [4.414992, 4.415313, 4.051705], [4.414867, 4.415313, 12.156337], [4.414742, 4.415313, 20.260969], [5.840963, 5.841971, 6.020629], [5.840838, 5.841971, 14.125261], [2.921849, 2.920971, 6.136319], [2.921724, 2.920971, 14.240951], [2.921599, 2.920971, 22.345583], [0.0, -0.0, 0.0], [5.841875, -0.0, 8.104632], [5.84175, -0.0, 16.209264], [2.920875, 2.921, 8.104632], [2.92075, 2.921, 16.209264], [5.841937, -0.0, 4.052316], [5.841812, -0.0, 12.156948], [5.841687, -0.0, 20.26158], [2.920937, 2.921, 4.052316], [2.920812, 2.921, 12.156948], [2.920687, 2.921, 20.26158], [2.920951, 5.841977, 2.026164], [2.920826, 5.841977, 10.130796], [2.920701, 5.841977, 18.235428], [-1.4e-05, 2.920977, 2.026152], [5.841861, 2.920977, 10.130784], [5.841736, 2.920977, 18.235416], [2.920924, 2.3e-05, 6.078468], [2.920799, 2.3e-05, 14.1831], [5.841888, 2.921023, 6.07848], [5.841763, 2.921023, 14.183112], [5.841638, 2.921023, 22.287744], [1.262563, 1.655976, 24.044397], [1.262563, 1.655976, 32.308247], [1.262563, 1.655976, 40.572097], [4.183563, 1.265024, 24.663004], [4.183563, 1.265024, 32.926854], [4.183563, 1.265024, 41.190704], [4.183907, 1.265024, 0.309303], [1.657749, 4.576976, 24.044397], [1.657749, 4.576976, 32.308247], [1.657749, 4.576976, 40.572097], [4.578749, 4.186024, 24.663004], [4.578749, 4.186024, 32.926854], [4.578749, 4.186024, 41.190704], [4.579093, 4.186024, 0.309303], [0.407672, 0.047808, 26.419663], [0.407672, 0.047808, 34.683513], [0.407672, 0.047808, 42.947363], [2.51264, 2.968808, 26.419663], [2.51264, 2.968808, 34.683513], [2.51264, 2.968808, 42.947363], [1.262563, 1.655976, 28.794929], [1.262563, 1.655976, 37.058779], [1.262563, 1.655976, 45.322629], [4.183563, 1.265024, 28.176323], [4.183563, 1.265024, 36.440173], [4.183563, 1.265024, 44.704023], [1.657749, 4.576976, 28.794929], [1.657749, 4.576976, 37.058779], [1.657749, 4.576976, 45.322629], [4.578749, 4.186024, 28.176323], [4.578749, 4.186024, 36.440173], [4.578749, 4.186024, 44.704023], [5.43364, 5.794192, 22.287738], [5.43364, 5.794192, 30.551588], [5.43364, 5.794192, 38.815438], [5.43364, 5.794192, 47.079288], [3.328672, 2.873192, 30.551588], [3.328672, 2.873192, 38.815438], [3.328672, 2.873192, 47.079288], [5.841656, -0.0, 24.353701], [5.841656, -0.0, 32.617551], [5.841656, -0.0, 40.881401], [2.920656, 2.921, 24.353701], [2.920656, 2.921, 32.617551], [2.920656, 2.921, 40.881401], [2.921, 2.921, 0.0], [5.841656, -0.0, 28.485626], [5.841656, -0.0, 36.749476], [5.841656, -0.0, 45.013326], [2.920656, 2.921, 28.485626], [2.920656, 2.921, 36.749476], [2.920656, 2.921, 45.013326], [2.960959, 5.765881, 26.419663], [2.960959, 5.765881, 34.683513], [2.960959, 5.765881, 42.947363], [5.801353, 2.844881, 26.419663], [5.801353, 2.844881, 34.683513], [5.801353, 2.844881, 42.947363], [2.880353, 0.076119, 22.287738], [2.880353, 0.076119, 30.551588], [2.880353, 0.076119, 38.815438], [2.880353, 0.076119, 47.079288], [0.039959, 2.997119, 30.551588], [0.039959, 2.997119, 38.815438], [0.039959, 2.997119, 47.079288]]}, "structure_after_relaxing_A": {"symbols": ["O", "O", "O", "O", "O", "O", "O", "O", "O", "O", "O", "O", "O", "O", "O", "O", "O", "O", "O", "O", "O", "O", "O", "O", "O", "O", "O", "O", "O", "O", "O", "O", "O", "Hf", "Hf", "Hf", "Ti", "Ti", "Ti", "Ti", "Ti", "Hf", "Hf", "Hf", "Ba", "Ba", "Ba", "Ba", "Ba", "Ba", "Ba", "Ba", "Ba", "Ba", "Ba", "O", "O", "O", "O", "O", "O", "O", "O", "O", "O", "O", "O", "O", "O", "O", "O", "O", "O", "O", "O", "O", "O", "O", "O", "O", "O", "O", "O", "O", "O", "O", "O", "O", "O", "O", "O", "O", "O", "O", "Zr", "Zr", "Zr", "Zr", "Zr", "Zr", "Zr", "Zr", "Zr", "Zr", "Zr", "Zr", "Zr", "Pb", "Pb", "Pb", "Pb", "Pb", "Pb", "Pb", "Pb", "Pb", "Pb", "Pb", "Pb", "Pb"], "cell": [[5.842, 0.0, 0.0], [0.0, 5.842, 0.0], [-0.000344, 0.0, 49.14525]], "positions": [[1.331073, 1.584052, 48.987295], [1.494225, 1.494076, 8.104005], [1.484624, 1.488364, 16.194386], [4.34782, 1.494313, 8.105243], [4.345048, 1.493059, 16.210568], [1.524994, 4.487271, 49.036519], [1.49393, 4.347687, 8.104021], [1.488309, 4.346987, 16.193256], [4.347525, 4.347924, 8.105259], [4.339207, 4.342811, 16.208994], [0.076819, 0.016247, 2.095774], [0.000787, 2.9e-05, 10.188635], [0.008282, -0.012358, 18.283585], [2.811451, 2.927594, 2.041457], [2.9199, 2.921029, 10.072945], [2.88436, 2.914918, 18.157159], [1.417822, 1.420132, 4.109291], [1.426757, 1.426687, 12.157559], [1.384909, 1.412197, 20.247164], [4.404919, 1.444258, 4.050452], [4.415163, 1.426924, 12.156321], [4.387823, 1.419067, 20.195799], [1.402676, 4.42158, 4.109327], [1.426462, 4.415076, 12.157575], [1.38982, 4.404464, 20.270951], [4.396575, 4.421722, 4.043232], [4.414867, 4.415313, 12.156337], [4.383385, 4.400426, 20.214952], [5.817843, 5.844695, 6.032513], [5.840838, 5.841971, 14.125261], [2.923466, 2.925206, 6.16088], [2.921724, 2.920971, 14.240951], [3.007619, 2.751879, 22.278065], [-0.002884, -0.003406, -0.012111], [5.841875, 0.0, 8.104632], [5.855757, 0.009718, 16.199112], [2.920875, 2.921, 8.104632], [2.930064, 2.935065, 16.198485], [5.886994, -0.001928, 4.06464], [5.841812, 0.0, 12.156948], [5.916023, 0.036184, 20.23712], [2.936658, 2.9217, 4.085488], [2.920812, 2.921, 12.156948], [2.957354, 2.969534, 20.23376], [2.939089, 5.84873, 2.076915], [2.920826, 5.841977, 10.130796], [2.946752, 5.861685, 18.222857], [0.000528, 2.91571, 2.068566], [5.841861, 2.920977, 10.130784], [5.849005, 2.932847, 18.20903], [2.93443, 0.002039, 6.096677], [2.920799, 2.3e-05, 14.1831], [5.843323, 2.921283, 6.09648], [5.841763, 2.921023, 14.183112], [5.883898, 2.972914, 22.236896], [1.242245, 1.669067, 24.326024], [1.262563, 1.655976, 32.308247], [1.258106, 1.652481, 40.559351], [4.162212, 1.201434, 24.427569], [4.183563, 1.265024, 32.926854], [4.179457, 1.263611, 41.139041], [4.279997, 1.378758, 0.141812], [1.69358, 4.579546, 24.107535], [1.657749, 4.576976, 32.308247], [1.631058, 4.554707, 40.587], [4.62575, 4.131851, 24.493513], [4.578749, 4.186024, 32.926854], [4.556276, 4.204837, 41.154972], [4.447202, 4.33946, 0.083821], [0.358628, -0.226661, 26.418894], [0.407672, 0.047808, 34.683513], [0.329105, 0.189155, 42.939171], [2.622108, 3.145924, 26.436613], [2.51264, 2.968808, 34.683513], [2.530901, 2.753054, 42.924314], [1.281148, 1.647078, 28.716721], [1.262563, 1.655976, 37.058779], [1.171307, 1.730768, 45.208228], [4.181798, 1.2534, 28.22331], [4.183563, 1.265024, 36.440173], [4.10721, 1.19329, 44.765069], [1.680051, 4.587507, 28.793042], [1.657749, 4.576976, 37.058779], [1.684505, 4.604872, 45.197735], [4.620945, 4.155559, 28.260911], [4.578749, 4.186024, 36.440173], [4.599838, 4.157699, 44.809224], [5.649605, 5.860262, 22.215974], [5.47064, 5.72047, 30.550219], [5.43364, 5.794192, 38.815438], [5.517932, 6.047813, 47.058806], [3.334626, 2.958118, 30.561816], [3.328672, 2.873192, 38.815438], [3.181588, 2.693549, 47.021222], [5.898808, 0.009997, 24.336004], [5.841656, 0.0, 32.617551], [5.834767, -0.017749, 40.854269], [2.917341, 2.907321, 24.371533], [2.920656, 2.921, 32.617551], [2.945485, 2.948828, 40.856406], [2.939601, 2.964082, -0.050694], [5.814279, 0.038702, 28.495345], [5.841656, 0.0, 36.749476], [5.877458, -0.055055, 44.992579], [2.944294, 2.902333, 28.512955], [2.920656, 2.921, 36.749476], [2.927309, 2.964833, 44.97028], [2.848996, 5.663799, 26.374492], [2.960959, 5.765881, 34.683513], [2.985152, 5.95459, 42.927664], [5.847988, 3.071039, 26.410266], [5.801353, 2.844881, 34.683513], [5.916354, 2.701812, 42.955199], [3.175838, 0.172721, 22.203416], [2.851167, -0.000316, 30.538765], [2.880353, 0.076119, 38.815438], [3.068423, 0.225403, 47.063612], [0.013984, 3.082319, 30.527067], [0.039959, 2.997119, 38.815438], [0.055704, 2.741168, 47.08263]]}}, "run_times": ["r²SCAN relaxation of a strained layer in the DFT code, 4 runs (20 atoms): 22 to 53 s each on 16 vCPUs (AMD EPYC).", "r²SCAN bands and permittivity of a strained layer in the DFT code, 2 runs (20 atoms): 64 to 93 s each on 16 vCPUs (AMD EPYC).", "r²SCAN, HSE06, dielectric-dependent hybrid and spin–orbit levels of a strained layer in the DFT code, 2 runs (20 atoms): 110 to 403 s each on 16 vCPUs (AMD EPYC, Intel Xeon).", "r²SCAN relaxation of the superlattice (120 atoms): 509 s on 16 vCPUs (Intel Xeon)."]}